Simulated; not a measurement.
{"series": "XPS lines: Impurities in place of the oxide's cation at interface 1, in a stack of amorphous Al₂O₃ between TaN(001) electrodes with 4.8 more O per nm², by the element", "what_changes": "the element. The atom with the hole differs too, as each member says", "about": "These values are gathered from the members' own records, and the series may have further members that aren't given here. A pair of members is compared in the methods that have both. The methods disagree on it if two put it in opposite orders, each by more than any stated margin, and it's otherwise too close to tell if one is within that margin. Signs are counted likewise. A percentage is null where the mean size is within the margin. Agreement between methods doesn't show that they're right.", "quantities": [{"quantity": "the change that the defect makes in an atom's O 1s binding energy, in eV", "methods_and_checks": ["XPS binding energies by ΔSCF in VASP 6.6.1, with plane waves to 420 eV and PAW potentials, in the meta-GGA r²SCAN, the meta-GGA LAK and the GGA PBEsol, each self-consistent. A binding energy is the total energy with one core electron taken from one atom, less the ground state's, with the atoms held. The valence electrons relax about the hole. The hole is spherical and has no spin, and the other core electrons are frozen, so there are no multiplets, spin–orbit splittings, satellites or widths. The structures were relaxed beforehand in our DFT code's r²SCAN. The runs have the one k-point (¼, ¼, 0), 0.2 eV of Gaussian smearing and no spin. The electron goes to the Fermi level, so the cell stays neutral. The hole's periodic images are removed by this study's own model of a Gaussian charge between grounded plates, with the oxide's calculated optical permittivity. The metal's electrons screen the hole, partly on its own atom, whose gain is counted in the bands within about 1 eV of the Fermi level. Holes are made only in the metal and within about 5.5 Å of it, since in so small a cell a further one and its images can pull the oxide's conduction band down to the Fermi level. The defect has the lowest form that a search found near its site, from starts that were built by rule or proposed by learned potentials. It's named as it was built, and its bonds show what it became. Only a few of the added and near atoms have a hole. Most near ones were picked for a bond to an added atom or for the largest change of their potential in our DFT code, so they aren't typical. The Fermi level sets its charge. Its own images are removed by that model too, with the static permittivity and a charge that is fitted to the far atoms' levels. Each binding energy is calculated as a difference from the same line in a gas, and put on an absolute scale by the measured O 1s at 539.9 eV in H₂O (as given in Huang, J. Chem. Theory Comput., 20, 7990, 2024). A shift uses no measured value. Against measurements, this study's HSE06 values (r²SCAN's at metals) were off on average by 0.32 eV (28.4%) in 55 shifts of atoms at interfaces or defects (with the right sign in 50 of the 51 of 0.3 eV or more), 0.33 eV (12.1%) in 16 shifts between layers (with the right sign in 16 of the 16 of 0.3 eV or more) and 0.42 eV (42% of a typical shift of 1 eV) in 38 lines counted from another element's or from a metal's Fermi level. Our marks are 25% with nine right signs in ten for each of the first two groups, and 0.5 eV for the third. By those, the first misses. Without GeO₂'s values, whose miss led us to change Ge's PAW file, the first group was 0.29 eV (26.6%) off, and the first misses. 49 more measured values have no calculated one. A measured peak's assignment to a bonding is itself often inferred, and some were measured on another shell, as Ga's and Ge's 3d. Of the shifts in the first two groups, O's 12 were 0.50 eV (32.1%) off. As a test of the frozen core, HSE06's shifts between gas molecules were set against all-electron ΔSCF in PySCF: O 1s was, on average over 15 shifts, 0.02 eV (1%) off. Each value is one atom's, in one small model, and atoms of one bonding differ by a few tenths of an eV in a glass. The core is frozen but for the hole."], "members": [{"member": "Si in place of Al (built at Al303), 2.9 Å into the amorphous Al₂O₃ from the electrode's outer plane at interface 1: O206, bonded to the added Si, with bonds to two Al and one Si", "r²SCAN": 0.91, "LAK": 0.93, "PBEsol": 0.88}, {"member": "Si in place of Al (built at Al303), 2.9 Å into the amorphous Al₂O₃ from the electrode's outer plane at interface 1: O316, bonded to the added Si, with bonds to one Al, one Si and one Ta", "r²SCAN": 0.89, "LAK": 0.92, "PBEsol": 0.86}, {"member": "Ta in place of Al (built at Al303), 2.4 Å into the amorphous Al₂O₃ from the electrode's outer plane at interface 1: O143, bonded to the added Ta, with bonds to one Al and one Ta"}]}]}